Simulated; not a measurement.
{"formula": "La3Ag2Al7", "space_group": "R-3m", "property": "electric field gradients and quadrupole couplings", "method": {"name": "r²SCAN", "program": "dft", "known_error": "In our tests on 74 crystals, 83 quadrupole couplings of various elements lay typically 10% from the measured ones, and within 25% four times in five, though small ones can be far off."}, "notes": ["The gradients are for atoms at rest. Vzz is the tensor's principal value of largest size. A coupling is the size of eQVzz/h, for the isotope's tabulated quadrupole moment Q (Stone, IAEA, INDC(NDS)-0833, 2021). A site's number counts its element's sites in the structure's order."], "caution": "Some of these results are doubtful; see the notes after them.", "structure": {"cell": {"a": 5.7, "c": 27.055}, "sites": [["La", "3a", 0, 0, 0], ["La", "6c", 0, 0, 0.1426], ["Ag", "6c", 0, 0, 0.3362], ["Al", "3b", 0, 0, 0.5], ["Al", "18h", 0.1629, 0.8371, 0.2522]], "relaxed_in": "r²SCAN", "starting_structure": "a calculated one from the Open Quantum Materials Database"}, "values": {"sites": {"La1": {"Vzz_1e21_V_per_m2": 6.93, "asymmetry": 0.0, "isotope": "139La", "quadrupole_coupling_size_MHz": 34.5, "highest_NQR_line_MHz": 7.4}, "La2": {"Vzz_1e21_V_per_m2": -2.46, "asymmetry": 0.0, "isotope": "139La", "quadrupole_coupling_size_MHz": 12.3, "highest_NQR_line_MHz": 2.63}, "Ag": {"Vzz_1e21_V_per_m2": -4.25, "asymmetry": 0.0}, "Al1": {"Vzz_1e21_V_per_m2": 1.53, "asymmetry": 0.0, "Vzz_axis": "along c", "isotope": "27Al", "quadrupole_coupling_size_MHz": 5.43, "highest_NQR_line_MHz": 1.63}, "Al2": {"Vzz_1e21_V_per_m2": 1.25, "asymmetry": 0.18, "Vzz_axis": "at 68° to its shortest bond (to Ag)", "isotope": "27Al", "quadrupole_coupling_size_MHz": 4.42, "highest_NQR_line_MHz": 1.32}}}, "ground_state": {"method": "r²SCAN", "program": "dft", "energy_above_hull_meV_per_atom": 0, "magnetic_order": "none"}, "notes_on_the_results": {"notes": ["By Löwdin's projections, Al1's p orbital along the axis of Vzz holds 0.64 electrons, and the two across it 0.77 each on average; Al2's p orbital along the axis of Vzz holds 0.69 electrons, and the two across it 0.83 each on average. These counts move charge from anions to cations, so they compare only between sites with like neighbours, and to about 0.03 electron. In our tests an imbalance of under 0.2 electron followed the gradient poorly.", "At La1, La2 and Ag, a coarser mesh of k-points may change the gradient by up to a quarter, or by 0.04 × 10²¹ V/m² where it is small."]}, "run_times": {"this_property": ["r²SCAN single point with electric field gradients (12 atoms, 864 k-points): 10 s on 16 vCPUs (AMD EPYC).", "r²SCAN single point with electric field gradients (12 atoms, 392 k-points): 16 s on 4 vCPUs (AMD EPYC).", "r²SCAN single point (12 atoms, 392 k-points): 22 s on 4 vCPUs (AMD EPYC).", "Together these used 5.2 vCPU-minutes."]}}